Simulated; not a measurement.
{"formula": "K2LiPaTe4", "space_group": "P2/m", "property": "Bader charges", "method": {"name": "r²SCAN+rVV10, with Bader's analysis of the density", "program": "our DFT code", "known_error": "In our tests on over 100 crystals, our DFT code's and VASP's mean charges of an element differed by 0.01 e in the median, and by about 0.3 e at most, in perchlorates, where our DFT code's match a calculation with all the electrons."}, "notes": ["A Bader charge is not an oxidation state: in a salt it's usually smaller, and in an alloy it also counts how the atoms share the space.", "Our own script averages the atoms' charges, and gives any maximum of the density on a bond between two like atoms of a non-metal or metalloid to those atoms.", "The values leave out spin–orbit coupling.", "The remaining notes are on the crystal's structure and ground state.", "Few compounds of Pa have been made, so a missing competing phase is likelier than usual.", "Without spin–orbit coupling, a narrow gap in r²SCAN+rVV10 of a compound of Sb, Te, Hg or Tl can be too wide as well as too narrow.", "With spin–orbit coupling a gap in r²SCAN+rVV10 is usually too narrow, so it needn't be nearer the real one than the gap without."], "structure": {"cell": {"a": 7.554, "b": 4.533, "c": 8.391, "beta": 107.61}, "sites": [["K", "1a", 0, 0, 0], ["K", "1e", 0.5, 0.5, 0], ["Li", "1f", 0, 0.5, 0.5], ["Pa", "1g", 0.5, 0, 0.5], ["Te", "2m", 0.2476, 0, 0.7044], ["Te", "2n", 0.2671, 0.5, 0.2944]], "relaxed_in": "r²SCAN+rVV10", "starting_structure": "a calculated one from the Alexandria database"}, "values": {"mean_charges_e": {"K": 0.79, "Li": 0.91, "Pa": 1.93, "Te": -1.1}, "mean_basin_volumes_Å3": {"K": 22.4, "Li": 4.4, "Pa": 22.4, "Te": 50.6}}, "ground_state": {"method": "r²SCAN+rVV10", "program": "our DFT code", "energy_above_hull_meV_per_atom": 31, "magnetic_order": "none"}, "run_times": {"this_property": ["Our DFT code, r²SCAN+rVV10 single point with Bader charges (8 atoms, 140 k-points): 39 s on 4 vCPUs (Intel Xeon)."]}}